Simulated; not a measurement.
{"material": "amorphous Hf₀.₇Lu₀.₃O₁.₈₅ on monolayer MoSe₂", "family": "amorphous insulators on monolayer channels", "design": {"channel": "MoSe2", "host": "Hf", "guest": "Lu", "share": 0.3, "nitrogen": 0}, "what": "one periodic stack of amorphous Hf₀.₇Lu₀.₃O₁.₈₅ and monolayer MoSe₂, with two interfaces", "formula": "Hf28Lu12Mo12H8O78Se24", "method": "A stack is periodic, with one perfect trigonal prismatic sheet of 12 formula units between the two faces of a film of the insulator. The film was melted and quenched alone by the learned potential PET-MAD, with every mass set to 25 u, and four hydrogens on each face, which extra anions balance (two H₂O in an oxide). Restraints kept it within 21 Å, the anions apart, and each hydrogen on an anion near its face. That potential, with D3's dispersion, laid the sheet on the film and set the stack's height. Then r²SCAN+rVV10 relaxed its atoms for up to about eight steps at Γ, and r²SCAN at one other k-point lined up the sheet and the film's middle by the potentials at their atoms. The insulator's edges are medians over 6 cells of the glass alone, which PET-MAD quenched and r²SCAN relaxed. They are from PBE0 with 1/ε∞ of exact exchange, in one snapshot of PET-MAD's zero-point and 300 K vibrations. The sheet is cut from the 2H crystal, as r²SCAN+rVV10 relaxes that. Its edges are the free sheet's in HSE06, each moved as spin–orbit coupling moves r²SCAN's. The code is our DFT code, but for the crystal, the spin–orbit shifts and the glass's ε∞, which are VASP's.", "check_against_measurements": {"summary": "This method failed its check, against 20 barriers for holes by photoemission on MoS₂ and WS₂ of one or more layers. A change of insulator was 1.31 eV off (root mean square), where 0.5 was allowed and predicting no change gives 1.28. The values were 1.0 eV off, and the worst, one each of TiO₂ and ZnO, 2.5 eV. Three changes of channel on silica were 0.95 eV off, against 0.57. Six conduction edges by internal photoemission were from 0.4 eV too low to 1.4 eV too high. These figures are from before hydrogen was tethered to the anions in the melt. The channel's gap, which the barrier for electrons subtracts, is unchecked, as are the density, the permittivity and the bonds.", "properties": {}}, "caveats": ["The barriers rest on the dipoles of the film's faces, which the potential and the assumed amount of hydrogen set, and the standard errors leave that out. The potential feels no long-range field, and nothing keeps a film unpolarised. So a stack's barriers are for the film's middle, between faces whose own can differ by 2 eV. An insulator that is grown on a sheet may meet it quite differently, and its screening of the sheet's gap isn't included.", "A stack has a gap if r²SCAN gives it over 0.3 eV at its one k-point. The others are averaged in, and the mean is unsound if they are the majority.", "By our own rule, a cell is partly crystallised if its cations' strongest Bragg peak is over half a perfect crystal's. Glassy ones have 0.15 to 0.4 of it, and some lie between.", "The hybrid's gaps of these glasses can miss those of real films by about 2 eV either way. Silica's is 9.9 eV against a measured 8.9 (Afanas'ev and Stesmans, 2000).", "The quick quench leaves defects in some films, such as molecules of water, or silicon with under four anions."], "this_stack": {"electron_barrier_ev": 1.847, "hole_barrier_ev": 2.455, "r2scan_gap_at_one_k_point_ev": 1.997}, "mean_of_all_stacks": {"electron_barrier_ev": 2.2, "hole_barrier_ev": 2.101, "percent_with_a_gap": 100.0}, "partly_crystallised": false, "strongest_bragg_peak_of_the_cations": 0.396, "closest_pair_across_without_hydrogen": {"atoms": "Se–O", "angstrom": 3.0}, "hydrogens_on_no_anion": 0, "oxygens_with_two_or_more_hydrogens": 0, "quench_ps": 13.8, "structure_from_learned_potential": {"lattice_angstrom": [[11.46, 0.0, 0.0], [-5.73, 9.924, 0.0], [0.0, 0.0, 23.164]], "sites_fractional": [["Mo", 0.178, 0.6684, 0.0661], ["Se", 0.8442, 0.3362, 0.9951], ["Se", 0.8448, 0.3343, 0.1376], ["Mo", 0.3442, 0.0004, 0.066], ["Se", 0.0111, 0.6678, 0.995], ["Se", 0.0117, 0.6681, 0.138], ["Mo", 0.178, 0.1667, 0.0657], ["Se", 0.8452, 0.8342, 0.9939], ["Se", 0.843, 0.834, 0.1373], ["Mo", 0.3442, 0.5018, 0.0645], ["Se", 0.0114, 0.1669, 0.9949], ["Se", 0.0107, 0.1682, 0.1358], ["Mo", 0.511, 0.8347, 0.0649], ["Se", 0.1762, 0.5015, 0.9939], ["Se", 0.1785, 0.501, 0.137], ["Mo", 0.5127, 0.3352, 0.0656], ["Se", 0.1778, 0.0001, 0.995], ["Se", 0.178, 0.0014, 0.1379], ["Mo", 0.678, 0.6682, 0.0652], ["Se", 0.3459, 0.3333, 0.995], ["Se", 0.3447, 0.336, 0.1354], ["Mo", 0.8436, 0.9996, 0.0654], ["Se", 0.5114, 0.6679, 0.993], ["Se", 0.5103, 0.6678, 0.1362], ["Mo", 0.6783, 0.168, 0.0656], ["Se", 0.3436, 0.8344, 0.994], ["Se", 0.3456, 0.8346, 0.1371], ["Mo", 0.8447, 0.5019, 0.0667], ["Se", 0.5112, 0.1672, 0.9941], ["Se", 0.5116, 0.1686, 0.1365], ["Mo", 0.0107, 0.8342, 0.0664], ["Se", 0.6798, 0.5016, 0.9943], ["Se", 0.677, 0.5023, 0.1376], ["Mo", 0.011, 0.3353, 0.0654], ["Se", 0.6783, 0.002, 0.9936], ["Se", 0.6772, 0.0003, 0.1367], ["O", 0.9571, 0.2861, 0.8907], ["O", 0.6752, 0.3334, 0.6468], ["O", 0.1014, 0.3268, 0.5371], ["O", 0.6159, 0.2782, 0.4802], ["O", 0.6446, 0.416, 0.3048], ["Hf", 0.3478, 0.7616, 0.4709], ["Lu", 0.6902, 0.3702, 0.3981], ["Hf", 0.3128, 0.6351, 0.3339], ["O", 0.9338, 0.9651, 0.6371], ["Lu", 0.9271, 0.9857, 0.7292], ["O", 0.3128, 0.4663, 0.3729], ["Hf", 0.3048, 0.6911, 0.7879], ["O", 0.4146, 0.6251, 0.4747], ["O", 0.4688, 0.317, 0.3871], ["O", 0.3226, 0.3505, 0.7823], ["Hf", 0.8885, 0.2344, 0.8123], ["O", 0.3441, 0.3363, 0.2643], ["O", 0.8351, 0.09, 0.4691], ["Hf", 0.2346, 0.9333, 0.7865], ["O", 0.106, 0.0087, 0.4353], ["O", 0.9236, 0.4101, 0.6165], ["O", 0.3112, 0.621, 0.8638], ["O", 0.5289, 0.9278, 0.5042], ["Hf", 0.6273, 0.795, 0.3637], ["O", 0.8867, 0.2578, 0.7148], ["O", 0.6798, 0.1609, 0.5593], ["O", 0.9124, 0.8153, 0.5041], ["O", 0.663, 0.4985, 0.748], ["Lu", 0.4888, 0.6392, 0.5632], ["O", 0.3011, 0.6677, 0.5585], ["O", 0.6254, 0.6279, 0.4125], ["O", 0.6563, 0.19, 0.3647], ["O", 0.2192, 0.3347, 0.8849], ["O", 0.9793, 0.1234, 0.8016], ["Lu", 0.068, 0.7658, 0.6843], ["Hf", 0.0297, 0.4662, 0.7067], ["O", 0.4634, 0.1069, 0.2725], ["O", 0.4777, 0.23, 0.5779], ["O", 0.1503, 0.723, 0.7715], ["Hf", 0.7213, 0.0068, 0.5376], ["Lu", 0.1682, 0.1667, 0.8356], ["Hf", 0.5708, 0.7346, 0.7058], ["O", 0.3867, 0.9654, 0.5886], ["Hf", 0.8324, 0.5177, 0.7911], ["O", 0.5961, 0.0547, 0.6718], ["O", 0.8312, 0.8484, 0.3704], ["O", 0.4476, 0.3143, 0.6977], ["O", 0.6852, 0.3583, 0.8279], ["O", 0.4711, 0.4557, 0.5237], ["Lu", 0.177, 0.3255, 0.306], ["O", 0.3061, 0.0783, 0.5074], ["O", 0.86, 0.1267, 0.5993], ["O", 0.133, 0.9536, 0.8594], ["O", 0.112, 0.1798, 0.7], ["O", 0.4697, 0.6317, 0.7769], ["O", 0.9899, 0.5085, 0.5146], ["O", 0.4636, 0.8074, 0.3954], ["Lu", 0.4526, 0.1337, 0.6623], ["O", 0.1824, 0.7895, 0.4874], ["Hf", 0.1157, 0.9073, 0.5196], ["Hf", 0.0131, 0.5774, 0.4328], ["O", 0.2857, 0.9318, 0.6955], ["O", 0.5193, 0.7881, 0.6263], ["O", 0.0352, 0.8133, 0.5961], ["O", 0.2112, 0.5038, 0.7435], ["Lu", 0.5027, 0.9948, 0.3461], ["Hf", 0.7674, 0.2183, 0.6446], ["O", 0.1104, 0.094, 0.5477], ["O", 0.9781, 0.7112, 0.3901], ["Hf", 0.3563, 0.8098, 0.6361], ["O", 0.8037, 0.5372, 0.461], ["Lu", 0.8286, 0.1769, 0.3852], ["Lu", 0.0282, 0.0071, 0.347], ["Hf", 0.3116, 0.1264, 0.4192], ["O", 0.888, 0.6816, 0.8376], ["Hf", 0.8374, 0.784, 0.5945], ["Hf", 0.3395, 0.2631, 0.546], ["O", 0.7288, 0.7111, 0.6711], ["O", 0.2549, 0.1082, 0.3367], ["O", 0.1763, 0.4996, 0.2854], ["O", 0.5352, 0.1601, 0.7509], ["Hf", 0.5096, 0.3077, 0.7861], ["Lu", 0.0608, 0.1772, 0.4716], ["O", 0.0339, 0.1164, 0.271], ["O", 0.1613, 0.6471, 0.6501], ["O", 0.9163, 0.5654, 0.7085], ["O", 0.9017, 0.3969, 0.3973], ["Hf", 0.2841, 0.3772, 0.6984], ["O", 0.2811, 0.276, 0.4595], ["Lu", 0.7685, 0.4189, 0.5449], ["O", 0.5114, 0.4329, 0.8624], ["O", 0.4682, 0.5367, 0.6559], ["Hf", 0.4961, 0.0942, 0.5174], ["O", 0.1277, 0.3896, 0.6474], ["Hf", 0.6272, 0.4839, 0.6645], ["O", 0.0292, 0.1865, 0.3773], ["Hf", 0.4344, 0.4776, 0.4361], ["O", 0.2716, 0.2904, 0.6174], ["O", 0.74, 0.5714, 0.5872], ["O", 0.5033, 0.6895, 0.305], ["O", 0.0479, 0.8948, 0.747], ["O", 0.7038, 0.9147, 0.7373], ["O", 0.3935, 0.903, 0.8099], ["O", 0.4291, 0.8022, 0.7191], ["Hf", 0.8313, 0.7163, 0.4313], ["Hf", 0.1069, 0.4884, 0.5746], ["Hf", 0.442, 0.2673, 0.3008], ["O", 0.7026, 0.0969, 0.8197], ["O", 0.3264, 0.1335, 0.8036], ["O", 0.2052, 0.6323, 0.4092], ["Hf", 0.37, 0.4887, 0.8464], ["O", 0.4158, 0.0268, 0.4253], ["Hf", 0.057, 0.1746, 0.616], ["O", 0.3307, 0.814, 0.2992], ["O", 0.9571, 0.4363, 0.7916], ["O", 0.7008, 0.8178, 0.5494], ["Hf", 0.5678, 0.0031, 0.7602], ["O", 0.6935, 0.9865, 0.3437], ["H", 0.0348, 0.0953, 0.2308], ["H", 0.2869, 0.8073, 0.2629], ["H", 0.4034, 0.0498, 0.2427], ["H", 0.7042, 0.4486, 0.2721], ["H", 0.94, 0.7616, 0.8141], ["H", 0.054, 0.3267, 0.8961], ["H", 0.5887, 0.4582, 0.8867], ["H", 0.0556, 0.8763, 0.8759]]}, "structure_after_r2scan": {"lattice_angstrom": [[11.46, 0.0, 0.0], [-5.73, 9.924, 0.0], [0.0, 0.0, 23.164]], "sites_fractional": [["Mo", 0.2392, 0.743, 0.0704], ["Se", 0.9063, 0.4105, 0.9991], ["Se", 0.9054, 0.4103, 0.143], ["Mo", 0.406, 0.0771, 0.0705], ["Se", 0.0726, 0.7434, 0.9988], ["Se", 0.0732, 0.7435, 0.1425], ["Mo", 0.2408, 0.2446, 0.0716], ["Se", 0.9065, 0.9113, 0.9993], ["Se", 0.9055, 0.908, 0.1425], ["Mo", 0.4058, 0.5779, 0.0701], ["Se", 0.0722, 0.2421, 0.0014], ["Se", 0.0745, 0.2457, 0.1434], ["Mo", 0.5736, 0.9108, 0.0706], ["Se", 0.2372, 0.5756, 0.9986], ["Se", 0.2405, 0.5779, 0.1426], ["Mo", 0.5733, 0.4111, 0.07], ["Se", 0.2397, 0.0784, 0.999], ["Se", 0.2402, 0.0772, 0.1429], ["Mo", 0.7389, 0.7428, 0.0703], ["Se", 0.4055, 0.4104, 0.9988], ["Se", 0.4086, 0.4136, 0.1417], ["Mo", 0.9055, 0.0766, 0.0721], ["Se", 0.573, 0.7442, 0.9983], ["Se", 0.5725, 0.7433, 0.1422], ["Mo", 0.7399, 0.2436, 0.0708], ["Se", 0.4064, 0.9102, 0.9987], ["Se", 0.4059, 0.9096, 0.142], ["Mo", 0.9058, 0.5767, 0.0709], ["Se", 0.5731, 0.2432, 0.9985], ["Se", 0.5727, 0.245, 0.1419], ["Mo", 0.0736, 0.9106, 0.0708], ["Se", 0.7401, 0.577, 0.9982], ["Se", 0.7386, 0.5764, 0.1423], ["Mo", 0.0724, 0.4108, 0.0715], ["Se", 0.7409, 0.0774, 0.999], ["Se", 0.7385, 0.0768, 0.1433], ["O", 0.9408, 0.2685, 0.8908], ["O", 0.658, 0.3126, 0.6451], ["O", 0.084, 0.3072, 0.5343], ["O", 0.5875, 0.2555, 0.4783], ["O", 0.6222, 0.3861, 0.3032], ["Hf", 0.327, 0.7393, 0.4693], ["Lu", 0.6675, 0.3455, 0.3958], ["Hf", 0.2905, 0.6091, 0.3323], ["O", 0.9141, 0.9446, 0.6366], ["Lu", 0.9129, 0.969, 0.7295], ["O", 0.2901, 0.4407, 0.3709], ["Hf", 0.2892, 0.67, 0.7865], ["O", 0.3919, 0.6001, 0.473], ["O", 0.4463, 0.2913, 0.384], ["O", 0.3005, 0.3284, 0.781], ["Hf", 0.8746, 0.217, 0.8116], ["O", 0.3187, 0.3038, 0.2611], ["O", 0.8158, 0.0678, 0.4673], ["Hf", 0.2233, 0.9148, 0.7875], ["O", 0.0871, 0.987, 0.4345], ["O", 0.907, 0.39, 0.6146], ["O", 0.2952, 0.5956, 0.8613], ["O", 0.5102, 0.9054, 0.5028], ["Hf", 0.6064, 0.7697, 0.3599], ["O", 0.87, 0.2365, 0.713], ["O", 0.6621, 0.1426, 0.5568], ["O", 0.8934, 0.7914, 0.503], ["O", 0.6501, 0.4761, 0.7451], ["Lu", 0.4718, 0.6189, 0.5612], ["O", 0.2834, 0.6476, 0.5568], ["O", 0.6031, 0.6045, 0.4105], ["O", 0.6346, 0.1625, 0.3671], ["O", 0.2169, 0.3132, 0.8876], ["O", 0.9671, 0.1081, 0.8014], ["Lu", 0.0539, 0.7499, 0.6842], ["Hf", 0.0138, 0.4468, 0.7039], ["O", 0.4474, 0.0813, 0.2711], ["O", 0.459, 0.2091, 0.5772], ["O", 0.1358, 0.7049, 0.7719], ["Hf", 0.7028, 0.9862, 0.5361], ["Lu", 0.1553, 0.1461, 0.8366], ["Hf", 0.5544, 0.7146, 0.7037], ["O", 0.369, 0.9457, 0.5876], ["Hf", 0.8204, 0.5003, 0.7891], ["O", 0.5801, 0.034, 0.6695], ["O", 0.8109, 0.8254, 0.3696], ["O", 0.43, 0.2936, 0.6967], ["O", 0.675, 0.3398, 0.8259], ["O", 0.4527, 0.4342, 0.522], ["Lu", 0.1542, 0.2986, 0.3033], ["O", 0.2875, 0.0575, 0.5062], ["O", 0.8421, 0.1067, 0.5968], ["O", 0.1224, 0.9351, 0.8612], ["O", 0.0928, 0.1609, 0.6985], ["O", 0.455, 0.61, 0.7742], ["O", 0.9695, 0.4855, 0.5122], ["O", 0.446, 0.7811, 0.3943], ["Lu", 0.4362, 0.1129, 0.661], ["O", 0.1624, 0.7672, 0.4869], ["Hf", 0.0968, 0.886, 0.5187], ["Hf", 0.9915, 0.5538, 0.4305], ["O", 0.2712, 0.9135, 0.6954], ["O", 0.5027, 0.7682, 0.6242], ["O", 0.0179, 0.7952, 0.5959], ["O", 0.1959, 0.4861, 0.7396], ["Lu", 0.4818, 0.9684, 0.3455], ["Hf", 0.7512, 0.1985, 0.6429], ["O", 0.0897, 0.0712, 0.5461], ["O", 0.9582, 0.6912, 0.3894], ["Hf", 0.3401, 0.79, 0.6349], ["O", 0.7822, 0.5128, 0.4586], ["Lu", 0.8096, 0.1514, 0.3825], ["Lu", 0.0095, 0.9797, 0.3461], ["Hf", 0.2933, 0.1032, 0.418], ["O", 0.8725, 0.6648, 0.8348], ["Hf", 0.8195, 0.7632, 0.5935], ["Hf", 0.3221, 0.2426, 0.5447], ["O", 0.7113, 0.6884, 0.6695], ["O", 0.2351, 0.0797, 0.3354], ["O", 0.1552, 0.4743, 0.2833], ["O", 0.5222, 0.1406, 0.7491], ["Hf", 0.4984, 0.2879, 0.7844], ["Lu", 0.0419, 0.1549, 0.4702], ["O", 0.0089, 0.0886, 0.2702], ["O", 0.1452, 0.6295, 0.6488], ["O", 0.9027, 0.5484, 0.7065], ["O", 0.8817, 0.3739, 0.3943], ["Hf", 0.2667, 0.3571, 0.6965], ["O", 0.2622, 0.2537, 0.4579], ["Lu", 0.7473, 0.3953, 0.5431], ["O", 0.5049, 0.4176, 0.8586], ["O", 0.45, 0.516, 0.6531], ["Hf", 0.4767, 0.0713, 0.5162], ["O", 0.1115, 0.3703, 0.6444], ["Hf", 0.6089, 0.4621, 0.6622], ["O", 0.0113, 0.1625, 0.3758], ["Hf", 0.4126, 0.4542, 0.4345], ["O", 0.2523, 0.2669, 0.616], ["O", 0.721, 0.5501, 0.5849], ["O", 0.4801, 0.6638, 0.302], ["O", 0.0349, 0.8793, 0.7476], ["O", 0.6877, 0.8945, 0.7354], ["O", 0.3812, 0.8828, 0.8085], ["O", 0.4131, 0.7813, 0.7175], ["Hf", 0.8097, 0.6929, 0.4305], ["Hf", 0.0886, 0.4676, 0.5722], ["Hf", 0.4177, 0.2369, 0.2977], ["O", 0.6895, 0.0779, 0.8177], ["O", 0.3154, 0.1153, 0.8041], ["O", 0.1844, 0.6088, 0.4081], ["Hf", 0.3578, 0.4664, 0.8451], ["O", 0.3914, 0.9967, 0.4244], ["Hf", 0.0383, 0.1532, 0.6147], ["O", 0.3053, 0.7899, 0.301], ["O", 0.9447, 0.4181, 0.7891], ["O", 0.6841, 0.7981, 0.5476], ["Hf", 0.5549, 0.9834, 0.7585], ["O", 0.6718, 0.9613, 0.34], ["H", 0.0037, 0.0633, 0.2303], ["H", 0.2534, 0.7895, 0.2683], ["H", 0.4086, 0.0287, 0.2365], ["H", 0.6834, 0.4177, 0.2709], ["H", 0.9261, 0.7457, 0.8119], ["H", 0.0372, 0.3139, 0.8978], ["H", 0.5862, 0.4434, 0.88], ["H", 0.0432, 0.8582, 0.877]]}, "definitions": "The barrier for holes is the channel's valence edge less the insulator's, and that for electrons is the insulator's conduction edge less the channel's. By our own rule, the glass's valence edge passes over one filled level for every 20 anions, which in oxides usually puts it 0.2 to 0.7 eV under the highest, and with nitrogen can put it further. Its conduction edge passes over up to as many empty levels that are spread over fewer than ten atoms.", "run_times": ["r²SCAN and HSE06 on the channel in our DFT code, 2 runs (3 to 12 atoms): 10 to 58 s each on 16 vCPUs (AMD EPYC).", "melt, quench and vibrations of the glass with PET-MAD, 6 runs (97 atoms): 1,562 to 2,015 s each on 4 vCPUs (AMD EPYC).", "r²SCAN relaxation of the glass in our DFT code, 6 runs (97 atoms): 125 to 621 s each on 16 vCPUs (AMD EPYC, Intel Xeon).", "levels of the glass in our DFT code, once with HSE06 and twice with dielectric-dependent PBE0, 6 runs (97 atoms): 399 to 731 s each on 16 vCPUs (AMD EPYC, Intel Xeon).", "melt and quench of the film with PET-MAD, 16 runs (126 atoms): 710 to 1,511 s each on 4 vCPUs (AMD EPYC, Intel Xeon).", "relaxation of the sheet on the film with PET-MAD and D3, 16 runs (162 atoms): 271 to 607 s each on 4 vCPUs (AMD EPYC, Intel Xeon).", "r²SCAN+rVV10 relaxation of the stack in our DFT code, 16 runs (162 atoms): 100 to 324 s each on 16 vCPUs (AMD EPYC, Intel Xeon)."]}